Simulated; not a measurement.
{"title": "On δ-ZnCl₂(100), one Zn atom takes 1 OH in exchange for the surface's halide", "sort": "ligand exchange", "process": "A model of a step in thermal atomic layer etching. Materials and reagents are varied systematically, so this pair needn't be a known or workable etch.", "surface": "δ-ZnCl₂(100). The reacting atom is one of the top Zn atoms, chosen for its low coordination. It starts with 4 Cl as neighbours, of which no Cl is terminal.", "notation": "Each energy is that of its equation's right side less the left, so it's negative where energy is released. What isn't in square brackets is a gas.", "series": [{"series": "On chlorides, heavier halides and chlorinated surfaces, a metal atom takes 1 OH in exchange for the surface's halide", "what_changes": "the surface", "here": "δ-ZnCl₂(100)"}, {"series": "On δ-ZnCl₂(100), one Zn atom takes 1 of an anionic ligand in exchange for the surface's halide", "what_changes": "the ligand", "here": "OH"}, {"series": "On δ-ZnCl₂(100), one Zn atom takes one OH after another", "what_changes": "their number", "here": 1}], "method": {"slab": "The slab was cut from the crystal, at r²SCAN+rVV10's lattice, as a stoichiometric and nonpolar one whose ending the learned potential PET-MAD chose. Both its sides were relaxed in r²SCAN+rVV10 before its lowest atoms were held. For this record DFT relaxed all but the 25 held atoms of the slab's 72 (Zn₂₄Cl₄₈), in a periodic cell of 14.26 by 14.26 Å at 64° (1.82 nm²) that is 30 Å high.", "dft": "Plane-wave PAW DFT in our DFT code, with a cutoff of 570 eV (around which the plane waves fade out), the Γ point alone, Gaussian smearing of 0.02 eV and a dipole correction. Each gas is one molecule in a box, at the same cutoff. Structures were converged on r²SCAN+rVV10's own forces, to 0.03 eV/Å unless a doubt says otherwise, by our optimiser, in which a learned potential only chooses the next point. Each energy is then a single point with a search for lower electronic states, magnetic ones included. The values in HSE06-D3(BJ), rev-vdW-DF2, RPBE and ωB97M-V are such single points on r²SCAN+rVV10's structures, and not those methods' own minima or saddles. RPBE has no dispersion term, so can put a state that dispersion binds, as it does a large adsorbed molecule, far too high.", "search": "Each changed surface was searched with the potential PET-MAD-S 1.6, learned from r²SCAN without spin, with D3(BJ) added, in 144 to 960 relaxations from random starts, short hot dynamics, ligands placed anew and hops of anions. Only forms in which every ligand is whole and bonded to the reacting atom, and no other metal atom has moved by over 1.6 Å, were counted. Those counts include a deeper search, from new starts and with more moves of anions, for the surface without its Zn atom and 2 Cl. The vacancy was also searched without the limit on moves. Molecules' shapes and spins were searched with the learned potential OrbMol-v2. DFT relaxed the lowest one or few of each, and its own lowest is given. A lower form may exist.", "crystal": "The bulk crystal is ZnCl₂ in the space group Pna2_1, relaxed in r²SCAN+rVV10, with a 4×3×4 mesh of k-points."}, "known_errors": ["This sort missed our check against the temperatures at which chlorosilanes and TiCl₄ begin to etch fluoride powders, which tests only an order. Over 17 cases, the energy of an atom's whole removal from one flat face in r²SCAN+rVV10 put 28 of 38 like pairs (74%) in the measured order, where the mark was 75% and chance gives 50%. Those cases rest on seven slabs, and no other ligand or sort of surface was tested.", "A search with twice the effort and another seed led DFT to a form of one of the changed surfaces over 0.1 eV lower in 11 of 46 repeated cases (by up to 1.33 eV). Those repeats were made without any deeper search. On halides, slabs with 1.5 to 2.1 times the atoms changed 12 cases' energies by 0.076 eV on average (2.1% of their mean size), and by at most 0.22. VASP, on the same structures and where it found the same total moments, changed 26 cases' energies by 0.035 eV on average (1.3% of their mean size), and by at most 0.18. A finer k-mesh changed 24 cases' energies by 0.007 eV on average (0.2% of their mean size), and by at most 0.08.", "With two or more ligands on the atom, one search alone can miss a far lower form. ", "Molecules and crystals passed our check of the changes between like cases, against measured or tabulated enthalpies, which include the vibrations that these energies lack. r²SCAN+rVV10's mean errors, with their shares of the enthalpies' mean size, were 0.17 eV (5%) for 19 sublimations of halides, 0.10 eV (9%) for 13 gaseous dimers and adducts, 0.31 eV (33%) for 9 gas reactions that each exchange two to four F for Cl (half of it from InF₃ alone) and 0.33 eV (35%) for 4 reactions that form gaseous acetylacetonates. In the first two groups its values mostly lie above the enthalpies. On r²SCAN+rVV10's structures the four shares were 4, 8, 50 and 52% in HSE06-D3(BJ); 11, 10, 39 and 46% in rev-vdW-DF2; 43, 42, 41 and 53% in RPBE; 4, 5, 35 and 24% in ωB97M-V.", "Energies are electronic ones, extrapolated to no smearing, with no zero-point, thermal or entropy terms and no spin–orbit coupling. They hold for this slab and coverage, and the slab's size wasn't varied for this case.", "These are differences between minima. No barrier was calculated, nor any decomposition of the ligands, and each gas is the one written molecule, though some would condense or form larger ones."], "values": [{"quantity": "energy to take up the last ligand from its acid", "definition": "[the starting surface] + H₂O → [the surface with 1 OH on its Zn atom and 1 Cl fewer] + HCl", "eV": {"r²SCAN+rVV10": 0.38, "HSE06-D3(BJ)": 0.5, "rev-vdW-DF2": 0.4, "RPBE": 0.35, "ωB97M-V": 0.41}, "agreement": "The 4 methods with dispersion agree on the sign, and span 0.12 eV, or 32% of r²SCAN+rVV10's value. RPBE, without dispersion, has the same sign as r²SCAN+rVV10."}, {"quantity": "energy for the atom to leave with its ligands", "definition": "[the surface with 1 OH on its Zn atom and 1 Cl fewer] → [the surface without its Zn atom and 2 Cl] + ZnCl(OH)", "eV": {"r²SCAN+rVV10": 3.16, "HSE06-D3(BJ)": 3.15, "rev-vdW-DF2": 2.71, "RPBE": 1.74, "ωB97M-V": 3.1}, "agreement": "The 4 methods with dispersion agree on the sign, and span 0.45 eV, or 14% of r²SCAN+rVV10's value. RPBE, without dispersion, has the same sign as r²SCAN+rVV10."}, {"quantity": "energy for the atom to leave as its plain halide", "definition": "[the starting surface] → [the surface without its Zn atom and 2 Cl] + ZnCl₂", "eV": {"r²SCAN+rVV10": 2.59, "HSE06-D3(BJ)": 2.62, "rev-vdW-DF2": 2.22, "RPBE": 1.17, "ωB97M-V": 2.52}, "agreement": "The 4 methods with dispersion agree on the sign, and span 0.40 eV, or 15% of r²SCAN+rVV10's value. RPBE, without dispersion, has the same sign as r²SCAN+rVV10."}, {"quantity": "energy of the whole removal from this site", "definition": "[the starting surface] + H₂O → [the surface without its Zn atom and 2 Cl] + ZnCl(OH) + HCl", "eV": {"r²SCAN+rVV10": 3.55, "HSE06-D3(BJ)": 3.65, "rev-vdW-DF2": 3.11, "RPBE": 2.09, "ωB97M-V": 3.51}, "agreement": "The 4 methods with dispersion agree on the sign, and span 0.54 eV, or 15% of r²SCAN+rVV10's value. RPBE, without dispersion, has the same sign as r²SCAN+rVV10."}, {"quantity": "energy of the vacancy's healing", "definition": "[the surface without its Zn atom and 2 Cl] → [the surface without its Zn atom and 2 Cl, with its other metal atoms free to change sites]", "eV": {"r²SCAN+rVV10": -0.78, "HSE06-D3(BJ)": -0.8, "rev-vdW-DF2": -0.72, "RPBE": -0.49, "ωB97M-V": -0.75}, "agreement": "The 4 methods with dispersion agree on the sign, and span 0.08 eV, or 10% of r²SCAN+rVV10's value. RPBE, without dispersion, has the same sign as r²SCAN+rVV10."}, {"quantity": "energy of the whole removal from the bulk crystal", "definition": "[one Zn atom's share of the bulk crystal] + H₂O → ZnCl(OH) + HCl", "eV": {"r²SCAN+rVV10": 2.58, "HSE06-D3(BJ)": 2.64, "rev-vdW-DF2": 2.19, "RPBE": 1.36, "ωB97M-V": 2.56}, "agreement": "The 4 methods with dispersion agree on the sign, and span 0.45 eV, or 17% of r²SCAN+rVV10's value. RPBE, without dispersion, has the same sign as r²SCAN+rVV10."}], "notes": ["With 1 OH, 1 OH lies under the surface, and no way there was calculated. So that state's energy isn't that of binding on top.", "The energies of leaving and removal are to the vacancy at the atom's own site. Adding the energy of healing gives them once its neighbours have moved."], "states": {"about": "All of these are r²SCAN+rVV10's, unless a key names another method. An atom's number is its place in the cell, and a bonded neighbour is any atom within about 1.3 times the sum of the covalent radii. A slab's gap and edges are those of the whole thin slab at its k-points, surface states and underside included, so they aren't the material's own. Where a molecule has no bound empty level, its LUMO is a state of its box. The dipole is the whole cell's, and is positive where its positive end is on top. Numbers differ from state to state. Positions are those of the reacting atom, its ligands and their bonded neighbours, or of the atoms around a vacancy, with the vacuum along +z.", "each": [{"state": "the starting surface", "formula": "Zn₂₄Cl₄₈", "bonded_neighbours_Å": {"Zn21": "Cl45 2.27, Cl48 2.27, Cl63 2.29, Cl62 2.31"}, "bonds_that_tie_it_to_the_surface_Å": {"Zn21": [2.27, 2.27, 2.29, 2.31]}, "bader_charges_e": {"Zn21": 1.19}, "gap_eV": {"r²SCAN+rVV10": 3.82, "HSE06-D3(BJ)": 4.74}, "band_edges_from_the_vacuum_eV": {"r²SCAN+rVV10": {"highest_filled": -7.2, "lowest_empty": -3.38}, "HSE06-D3(BJ)": {"highest_filled": -7.83, "lowest_empty": -3.09}}, "dipole_e_Å": 0.49, "positions_Å": "Zn21 11.65 11.70 14.50; Cl45 13.78 12.43 14.23; Cl48 10.77 11.55 12.42; Cl62 10.35 13.33 15.52; Cl63 11.75 9.76 15.71"}, {"state": "the surface with 1 OH on its Zn atom and 1 Cl fewer", "formula": "Zn₂₄HOCl₄₇", "other_starts_relaxed_by_dft_lie_higher_by_eV": [0.08, 0.22], "bonded_neighbours_Å": {"Zn21": "O72 1.92, Cl45 2.27, Cl62 2.31, Cl61 2.35"}, "bonds_that_tie_it_to_the_surface_Å": {"Zn21": [2.27, 2.31, 2.35]}, "ligands'_bonds_to_metal_atoms_Å": ["OH: O72–Zn20 1.91, O72–Zn21 1.92"], "rise_from_its_starting_place_Å": -0.21, "bader_charges_e": {"Zn21": 1.25, "O72": -1.25, "sum over the ligands": -0.65}, "gap_eV": {"r²SCAN+rVV10": 3.85, "HSE06-D3(BJ)": 4.78}, "band_edges_from_the_vacuum_eV": {"r²SCAN+rVV10": {"highest_filled": -7.3, "lowest_empty": -3.45}, "HSE06-D3(BJ)": {"highest_filled": -7.94, "lowest_empty": -3.16}}, "dipole_e_Å": 0.38, "positions_Å": "Zn20 8.73 11.38 12.70; Zn21 11.59 11.68 14.30; Cl45 13.73 12.41 14.12; Cl61 10.34 13.33 15.43; Cl62 11.73 9.82 15.65; O72 10.63 11.57 12.64; H73 11.01 12.05 11.89"}, {"state": "H₂O", "formula": "H₂O", "bonded_neighbours_Å": {"H1": "O2 0.96"}, "bader_charges_e": {"H1": 0.57, "O2": -1.14}}, {"state": "HCl", "formula": "HCl", "bonded_neighbours_Å": {"H1": "Cl2 1.28"}, "bader_charges_e": {"H1": 0.29, "Cl2": -0.29}}, {"state": "the surface without its Zn atom and 2 Cl", "formula": "Zn₂₃Cl₄₆", "other_starts_relaxed_by_dft_lie_higher_by_eV": [0.04, 0.05, 0.1, 0.15, 0.31], "bonded_neighbours_Å": {"Cl47": "Zn15 2.44, Zn20 2.44, Zn19 2.46", "Cl44": "Zn15 2.26, Zn16 2.30", "Zn15": "Cl40 2.25, Cl41 2.26, Cl44 2.26, Cl47 2.44", "Zn19": "Cl57 2.24, Cl51 2.25, Cl55 2.25, Cl47 2.46", "Zn16": "Cl39 2.25, Cl60 2.26, Cl44 2.30, Cl59 2.32", "Zn11": "Cl38 2.26, Cl45 2.29, Cl58 2.29, Cl35 2.30", "Cl60": "Zn16 2.26, Zn9 2.28", "Zn9": "Cl33 2.26, Cl60 2.28, Cl42 2.30, Cl56 2.31"}, "gap_eV": {"r²SCAN+rVV10": 3.77, "HSE06-D3(BJ)": 4.7}, "dipole_e_Å": 0.41, "positions_Å": "Zn9 18.07 11.44 13.93; Zn11 4.97 19.63 13.51; Zn15 12.40 14.30 13.36; Zn16 15.79 14.43 14.36; Zn19 8.75 14.84 13.84; Cl44 13.97 13.02 14.37; Cl47 10.38 13.01 13.81; Cl60 17.35 13.09 15.32"}, {"state": "ZnCl(OH)", "formula": "ZnHOCl", "bonded_neighbours_Å": {"Zn1": "O3 1.75, Cl2 2.05"}, "bader_charges_e": {"Zn1": 1.15, "Cl2": -0.56, "O3": -1.16}, "homo_lumo_gap_eV": {"r²SCAN+rVV10": 5.48, "HSE06-D3(BJ)": 6.51}, "positions_Å": "Zn1 7.91 7.66 7.92; Cl2 9.37 7.13 6.59; O3 6.61 8.00 9.04; H4 6.63 8.88 9.42"}, {"state": "ZnCl₂", "formula": "ZnCl₂", "bonded_neighbours_Å": {"Zn1": "Cl3 2.05, Cl2 2.05"}, "bader_charges_e": {"Zn1": 1.09, "Cl3": -0.55}}, {"state": "the surface without its Zn atom and 2 Cl, with its other metal atoms free to change sites", "formula": "Zn₂₃Cl₄₆", "other_starts_relaxed_by_dft_lie_higher_by_eV": [0.44, 0.49], "bonded_neighbours_Å": {"Zn15": "Cl60 2.26, Cl59 2.27, Cl39 2.27, Cl40 2.28", "Cl60": "Zn20 2.25, Zn15 2.26", "Cl59": "Zn15 2.27, Zn19 2.27", "Zn20": "Cl60 2.25, Cl47 2.27, Cl49 2.27, Cl46 2.28", "Zn11": "Cl43 2.25, Cl45 2.27, Cl52 2.28, Cl56 2.31", "Cl45": "Zn10 2.27, Zn11 2.27", "Zn14": "Cl48 2.27, Cl38 2.28, Cl61 2.30, Cl58 2.31", "Zn10": "Cl51 2.25, Cl32 2.26, Cl45 2.27, Cl33 2.27"}, "gap_eV": {"r²SCAN+rVV10": 3.81, "HSE06-D3(BJ)": 4.74}, "dipole_e_Å": 0.57}]}, "run_times": ["r²SCAN+rVV10 relaxation in our DFT code, with the learned potential PET-MAD choosing the steps, 14 runs (69 to 73 atoms): 26 to 126 s each on 16 vCPUs (AMD EPYC, Intel Xeon).", "r²SCAN+rVV10 single point in our DFT code, with a search for lower electronic states, 14 runs (69 to 73 atoms): 45 to 126 s each on 16 vCPUs (AMD EPYC, AMD EPYC 9755, Intel Xeon, Intel Xeon 6975P-C).", "search for low forms with the learned potential PET-MAD and D3(BJ), 5 runs (69 to 73 atoms): 588 to 3,080 s each on 16 vCPUs (AMD EPYC, Intel Xeon).", "search for low forms with the learned potential PET-MAD and D3(BJ) (72 atoms): 1,075 s on 32 vCPUs (AMD EPYC).", "rev-vdW-DF2 single point in our DFT code, with a search for lower electronic states, 4 runs (69 to 73 atoms): 39 to 77 s each on 16 vCPUs (AMD EPYC, Intel Xeon).", "RPBE single point in our DFT code, with a search for lower electronic states, 4 runs (69 to 73 atoms): 20 to 77 s each on 16 vCPUs (AMD EPYC, Intel Xeon, Intel Xeon 6975P-C).", "HSE06-D3(BJ) single point in our DFT code, with a search for lower electronic states, 2 runs (72 to 73 atoms): 16 to 18 s each on one H100.", "ωB97M-V single point in our DFT code, with a search for lower electronic states, 2 runs (69 to 72 atoms): 34 to 36 s each on one H200.", "ωB97M-V single point in our DFT code, with a search for lower electronic states (73 atoms): 49 s on one H100.", "search for a molecule's low forms with the learned potential OrbMol-v2, 4 runs (2 to 4 atoms): 8 to 17 s each on 8 vCPUs (AMD EPYC).", "r²SCAN+rVV10 relaxation of a molecule in our DFT code, with the learned potential OrbMol-v2 choosing the steps, 4 runs (2 to 4 atoms): 13 to 34 s each on 16 vCPUs (AMD EPYC, Intel Xeon).", "r²SCAN+rVV10 single point of a molecule in our DFT code, with a search for lower electronic states, 4 runs (2 to 4 atoms): 32 to 87 s each on 8 vCPUs (AMD EPYC, Intel Xeon).", "rev-vdW-DF2 single point of a molecule in our DFT code, with a search for lower electronic states, 4 runs (2 to 4 atoms): 18 to 72 s each on 8 vCPUs (AMD EPYC, Intel Xeon).", "RPBE single point of a molecule in our DFT code, with a search for lower electronic states, 4 runs (2 to 4 atoms): 9 to 19 s each on 8 vCPUs (AMD EPYC, AMD EPYC 9755).", "HSE06-D3(BJ) single point of a molecule in our DFT code, with a search for lower electronic states, 4 runs (2 to 4 atoms): 17 to 96 s each on 8 vCPUs (AMD EPYC, Intel Xeon).", "ωB97M-V single point of a molecule in our DFT code, with a search for lower electronic states, 3 runs (2 to 3 atoms): 60 to 72 s each on 8 vCPUs (AMD EPYC).", "HSE06-D3(BJ) single point in our DFT code, with a search for lower electronic states (69 atoms): 200 s on 16 vCPUs (AMD EPYC).", "ωB97M-V single point in our DFT code, with a search for lower electronic states (69 atoms): 724 s on 16 vCPUs (AMD EPYC).", "a run of our DFT code that needed more memory (4 atoms): 115 s on 8 vCPUs (Intel Xeon).", "ωB97M-V single point of a molecule in our DFT code, with a search for lower electronic states (4 atoms): 16 s on one H100.", "HSE06-D3(BJ) single point in our DFT code, with a search for lower electronic states (69 atoms): 14 s on one H200.", "r²SCAN+rVV10 single point of the bulk crystal in our DFT code, with a search for lower electronic states (12 atoms): 8 s on 16 vCPUs (AMD EPYC).", "rev-vdW-DF2 single point of the bulk crystal in our DFT code, with a search for lower electronic states (12 atoms): 7 s on 16 vCPUs (AMD EPYC).", "RPBE single point of the bulk crystal in our DFT code, with a search for lower electronic states (12 atoms): 6 s on 16 vCPUs (AMD EPYC).", "HSE06-D3(BJ) single point of the bulk crystal in our DFT code, with a search for lower electronic states (12 atoms): 15 s on one H200.", "ωB97M-V single point of the bulk crystal in our DFT code, with a search for lower electronic states (12 atoms): 20 s on one H200."]}